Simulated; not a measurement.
{"formula": "ZrCo", "space_group": "Cmcm", "property": "relaxed structure and formation energy", "method": {"name": "r²SCAN", "program": "dft", "known_error": "On magnetic metals in our tests, it missed measured formation enthalpies by 0.08 eV per atom and volumes by 2% on average. Its competing phases and elements may have used any of our builds. Put on one zero, their energies agreed within 0.13 meV per atom in nine of ten, but about one magnetic run in fifty ended in another state."}, "notes": ["The hull is built from a list of measured and predicted phases of these elements, in the same method. Most of those were relaxed by a learned potential and then loosely by DFT, which in a few left the potential's cell as it was.", "In our tests the cohesive energies of 22 transition metals missed by 0.4 eV per atom on average, and a compound carries its elements' errors in proportion.", "The states at the Fermi level are averaged over about 0.1 eV.", "The formation energy is relative to ω-Zr (lower in r²SCAN than its usual form) and ferromagnetic fcc Co (lower in r²SCAN than its usual form).", "r²SCAN puts the magnetic metals Cr, Fe and Co too low in energy beside many of their compounds, so one that has been made can seem unstable, most of all where that element is among its competing phases. In our tests, the formation energies of CoSb, Co₂P, Zr₂Co, HfCo₂, FeGe, FeSi and Cr₃Si lay about 0.1 to 0.2 eV per atom above measured ones, but those of Pt's alloys with Cr or Fe (CrPt₃, FePt, FePt₃ and Fe₃Pt) lay about as far below.", "r²SCAN can give a metal moments that are too large, or that the real one lacks, and can choose the wrong order."], "structure": {"cell": {"a": 3.256, "b": 9.515, "c": 4.234}, "sites": [["Zr", "4c", 0, 0.1399, 0.25], ["Co", "4c", 0, 0.4159, 0.25]], "relaxed_in": "r²SCAN", "before_relaxation": {"source": "a guess, made by putting other elements into a known structure and scaling its cell", "space_group": "P2_1/m", "cell": {"a": 3.052, "b": 4.317, "c": 5.106, "beta": 106.38}, "sites": [["Zr", "2e", 0.1376, 0.25, 0.2867], ["Co", "2e", 0.413, 0.25, 0.8159]]}}, "values": {"formation_energy_eV_per_atom": -0.212, "energy_above_hull_meV_per_atom": 106, "cohesive_energy_eV_per_atom": 5.42, "band_gap_eV": 0.0, "states_at_fermi_level_per_eV_per_atom": 0.68, "unenhanced_sommerfeld_coefficient_mJ_per_K2_per_mol_of_atoms": 1.61, "density_g_per_cm3": 7.6, "volume_Å3_per_atom": 16.4, "magnetic_order": "antiferromagnetic", "kind_of_order_is_decided_in_this_method": true, "net_moment_μB_per_formula_unit": 0.0, "dimensions_of_bonding": 3, "is_polar": false, "nearest_neighbours_Å": {"Zr–Co": 2.63}, "neighbours": {"Zr": "7 Co (1 at 2.63, 2 at 2.68 and 4 at 2.72 Å) and 8 Zr (2 at 3.26, 4 at 3.39 and 2 at 3.40 Å)", "Co": "7 Zr (1 at 2.63, 2 at 2.68 and 4 at 2.72 Å) and 2 Co at 2.65 Å"}, "lowest_mixture_of_other_formulas": [{"formula": "ZrCo2", "space_group": "Fd-3m", "share_of_atoms": 0.545, "formation_energy_eV_per_atom": -0.214, "structure_is_from": "the Materials Project"}, {"formula": "Zr7Co3", "space_group": "P6_3mc", "share_of_atoms": 0.455, "formation_energy_eV_per_atom": -0.161, "structure_is_from": "Alexandria"}], "energy_above_that_mixture_meV_per_atom": -22}, "measured": ["Measured on ZrCo (Pm-3m): density 7.7 g/cm³.", "Measured on CoZr (Pm-3m): formation enthalpy -71.6 kJ/mol (298 K, direct synthesis calorimetry).", "Measured on CoZr (Pm-3m): formation enthalpy -71.6 kJ/mol, or -0.371 eV/atom (298 K, direct synthesis calorimetry).", "Measured on ZrCo (Pm-3m): volume 16.09 Å³/atom (diffraction).", "Measured on ZrCo (Pm-3m): volume 16.29 Å³/atom (diffraction)."], "notes_on_the_results": {"notes": ["DFT reaches this structure both by itself and after a learned potential has taken the relaxation's first steps. No distortion of lower symmetry was looked for, except any that an order of spins or orbitals brings, so the crystal may be unstable against one.", "The crystal's relaxation began in space group P2_1/m with 4 atoms in the primitive cell, and ended within 0.03 Å of the higher symmetry of space group Cmcm.", "The crystal lies 106 meV per atom above another structure of this formula, a measured one (COD 1524036) in space group Pm-3m. That structure has a formation energy of −0.318 eV per atom and 16.5 Å³ per atom, and is listed with 2 atoms in its primitive cell. On its own mesh of k-points, that structure's gap is zero in r²SCAN."]}, "run_times": {"relaxation_and_ground_state": ["The learned potential PET-OMat, first guess at the structure, which DFT may not use (4 atoms): 14 s on 4 vCPUs (AMD EPYC).", "r²SCAN single point, 7 runs (4 atoms): from 12 s (150 k-points, spin-polarised) to 25 s (720 k-points, spin-polarised, light settings) on 4 vCPUs (Intel Xeon), summing to 2.1 min.", "r²SCAN single point, 8 runs (8 atoms, spin-polarised): from 6 s (324 k-points, light settings) to 19 s (360 k-points, light settings) on 16 vCPUs, summing to 1.7 min.", "r²SCAN relaxation, 3 runs (spin-polarised): from 25 s (4 atoms, 576 k-points, 10 steps) to 49 s (4 atoms, 3,234 k-points, 6 steps) on 16 vCPUs (Intel Xeon), summing to 1.8 min.", "r²SCAN relaxation, 2 runs (4 atoms): 21 s (216 k-points, spin-polarised, 6 steps) and 26 s (576 k-points, 9 steps) on 4 vCPUs (Intel Xeon).", "r²SCAN single point with band energies (8 atoms, 648 k-points, bands at 300 k-points, spin-polarised): 30 s on 16 vCPUs (Intel Xeon).", "Together these used 76 vCPU-minutes."]}}